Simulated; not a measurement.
{"material": "amorphous In₃₁Sn₂₇Ga₂₃Zn₁₉ oxide", "nominal_atomic_percent": {"Ga": 9.06, "In": 12.2, "O": 60.63, "Sn": 10.63, "Zn": 7.48}, "how_its_cells_were_made": "The learned potential PET-MAD-S 1.6 cooled 6 melts of about 103 atoms (starting temperature 3500 to 4100 K) at 78 to 89 K/ps, with its pressure corrected to DFT's, to 45% of their starting temperature, and then to 300 K in a few ps. VASP, in r²SCAN+rVV10 without spin, then relaxed each glass's atoms and volume at 0 K. Springs kept the hot anions from pairing. So fast a quench leaves more disorder than a real glass has, and the composition may really crystallise or unmix.", "cell": "Number 1 of 6. One cell's values scatter about the glass's.", "atoms_in_the_cell": {"Ga": 9, "In": 13, "O": 63, "Sn": 11, "Zn": 8}, "structure": {"method": "A learned potential's quench, last relaxed in r²SCAN+rVV10 by our DFT code.", "cubic_cell_side_angstrom": 10.953, "positions_angstrom": {"Ga": [[0.65, 1.71, 3.35], [4.42, 2.61, 0.42], [8.97, 5.66, 5.33], [2.9, 9.6, 9.93], [7.77, 1.49, 7.94], [3.22, 3.28, 3.56], [0.67, 6.03, 5.99], [8.87, 5.93, 2.33], [2.31, 3.83, 9.7]], "In": [[7.21, 3.51, 10.6], [8.74, 1.9, 2.09], [5.73, 4.95, 2.35], [1.07, 1.21, 10.73], [5.92, 3.2, 5.86], [2.54, 8.39, 6.77], [7.93, 9.28, 7.45], [3.22, 6.92, 3.52], [5.27, 8.63, 1.51], [0.27, 0.02, 7.44], [0.1, 8.76, 4.45], [3.08, 0.18, 5.19], [4.22, 1.43, 8.43]], "O": [[6.96, 8.13, 8.95], [9.85, 1.73, 3.91], [9.04, 3.4, 0.71], [3.7, 4.89, 3.05], [0.32, 1.99, 6.46], [9.38, 7.73, 2.45], [0.37, 2.22, 1.54], [4.1, 9.61, 6.15], [1.19, 9.93, 5.83], [3.38, 5.47, 9.53], [7.28, 8.65, 0.65], [2.15, 4.89, 5.99], [3.98, 2.17, 2.18], [8.26, 3.03, 8.8], [10.17, 7.05, 5.28], [1.25, 7.34, 10.49], [1.85, 6.9, 1.96], [10.24, 4.71, 6.4], [7.9, 2.42, 5.63], [0.52, 9.27, 2.44], [1.78, 7.38, 4.99], [8.94, 4.83, 3.72], [3.87, 2.58, 5.19], [10.34, 5.79, 1.17], [2.01, 4.54, 0.52], [1.96, 0.49, 3.48], [7.69, 5.43, 6.58], [2.13, 10.49, 0.36], [7.08, 5.41, 9.57], [4.86, 7.29, 4.7], [9.12, 0.5, 6.95], [7.43, 5.86, 1.23], [5.45, 10.73, 1.1], [9.03, 10.95, 1.16], [7.67, 10.89, 9.1], [1.2, 6.79, 7.62], [3.0, 3.4, 8.03], [9.27, 9.85, 4.2], [0.52, 3.24, 9.78], [6.9, 7.98, 6.09], [5.15, 4.75, 7.2], [6.62, 8.82, 3.2], [9.97, 9.03, 7.75], [2.65, 1.0, 7.08], [3.73, 8.96, 2.94], [9.83, 8.48, 10.64], [9.5, 6.33, 9.23], [5.97, 1.8, 7.41], [4.97, 0.18, 4.22], [3.01, 2.11, 10.29], [4.64, 6.64, 1.55], [5.19, 4.26, 0.3], [6.94, 10.47, 5.96], [1.48, 3.13, 4.15], [10.75, 0.38, 9.43], [3.94, 8.18, 10.55], [6.68, 2.71, 1.99], [4.47, 10.36, 9.17], [4.27, 7.22, 7.47], [6.08, 4.8, 4.49], [5.72, 1.91, 10.22], [7.5, 0.49, 3.2], [1.69, 9.29, 8.56]], "Sn": [[5.89, 6.26, 6.06], [2.06, 2.91, 6.3], [5.64, 1.03, 2.61], [0.15, 7.75, 1.22], [8.41, 0.52, 5.04], [2.98, 6.42, 0.34], [0.02, 7.78, 8.93], [5.66, 9.22, 4.93], [7.94, 7.11, 10.4], [8.31, 9.48, 2.37], [0.02, 4.03, 0.58]], "Zn": [[5.26, 5.18, 9.18], [9.26, 10.42, 10.23], [5.07, 8.37, 8.8], [2.33, 10.0, 2.22], [8.7, 4.85, 8.17], [9.79, 2.97, 5.72], [6.15, 10.89, 10.27], [3.21, 5.52, 7.48]]}}, "density": {"method": "The volume that VASP's r²SCAN+rVV10 gave after the learned potential's quench.", "known_error": "It was 4% from the measured density (root mean square) in 45 oxide glasses and dense films.", "g_per_cm3": 6.26}, "thermal_conductivity": {"method": "Calculated by the harmonic theory of Allen and Feldman, in r²SCAN+rVV10 without spin, by our plane-wave PAW DFT code. That relaxed the cell's atoms again at its volume, to 0.003 eV/Å, and found its force constants by perturbation theory, at 500 eV and Γ. They were interpolated to 4×4×4 wavevectors, with the long-ranged forces of the Born charges. A mode's diffusivity sums its couplings to the others by the heat flux, and we gave that sum's delta function a Gaussian's standard deviation of 0.97 meV, which is four spacings of the lower half of the modes. The modes have Bose–Einstein statistics, and the structure is frozen at every temperature. Anharmonicity, the long free paths of sound waves, any electrons' heat and a film's interfaces are left out.", "known_error": "It usually reads low, and it failed its check on films. For about 55 bulk oxide glasses at room temperature, it gave a median 0.8 of the measured value, and 0.65 to 1.1 for eight in ten. About a quarter of those were measured as diffusivities, which we multiplied by our own heat capacities. For 19 oxide and nitride films the median was 0.8 too, but that range was 0.5 to 1.6, and it predicted the changes between one laboratory's films no better than assuming none. In–Zn and In–Ga–Zn oxides read 0.45 to 0.75, and no oxide of Hf or Zr could be checked. Other temperatures are nearly unchecked, and the cold values can be much lower still, as Si₃N₄'s was at 100 K.", "at_300_k_w_per_m_k": 0.801, "along_x_y_and_z_at_300_k_w_per_m_k": [0.786, 0.803, 0.813], "by_temperature_w_per_m_k": {"100 K": 0.456, "150 K": 0.596, "200 K": 0.69, "250 K": 0.755, "300 K": 0.801, "400 K": 0.856, "500 K": 0.887, "600 K": 0.905}}, "dielectric_response": {"method": "Perturbation theory in r²SCAN+rVV10 by our DFT code, on a shifted 2×2×2 mesh, with the ions' part from the harmonic modes at Γ. One soft mode can dominate that part in a cell.", "known_error": "These weren't themselves checked against measurements. In 356 oxide cells both constants were a median 2% above those of a method in VASP, whose static constant erred by about 25% against measured oxides. That one was 1.6 to 1.8 times too high for five of nine films with much La or Zr, and only 0.4 to 0.6 of the four highest measured constants, those of Nb₂O₅, SrTa₂O₆, LaLuO₃ and a bismuth borate.", "electronic_dielectric_constant": 4.22, "static_dielectric_constant": 15.6, "mean_born_charges_e": {"Ga": 2.84, "In": 3.32, "O": -2.07, "Sn": 4.01, "Zn": 2.19}}, "run_times": ["r²SCAN+rVV10 relaxation, perturbation theory with a field and Allen–Feldman sums in our DFT code (104 atoms): 676 s on 16 vCPUs (AMD EPYC)."]}